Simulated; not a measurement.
{"formula": "CsNaAu", "space_group": "I4/mmm", "property": "optical response and colour of a metal", "method": {"name": "r²SCAN", "program": "dft", "known_error": "In our tests on 21 metals, its reflectance near 633 nm missed the measured one by 4 percentage points in the median, but by 19 to 28 in copper, TiN and AuAl₂, and in an earlier test by 38 in VN."}, "notes": ["The spectrum is that of independent particles, without local fields or spin–orbit coupling. The free electrons' damping isn't calculated, but taken as 0.1 eV. The transitions between bands are smeared by 0.1 eV, and their lifetimes, which would smooth peaks and dips, are left out.", "A reflectance is a flat surface's at normal incidence, and the colour is that of its mirror reflection in daylight. They and ε are means over polarisations. The film is free-standing and has that mean ε, and the sunlight is AM1.5G. The sphere is far smaller than the wavelength, and a value for a range is a mean over photon energy. The dip is the lowest clear local minimum from 390 to 750 nm, and its place is only rough.", "r²SCAN puts the filled d bands of Au too high, so any transitions from them begin too low, in a true metal by some tenths of an eV.", "The lowest plasmon is taken as the first energy at which ε₁ rises through zero with an ε₂ under 2, or under 5 if that zero is sharp. The strongest peak of energy loss can lie far higher."], "structure": {"cell": {"a": 5.272, "c": 16.39}, "sites": [["Cs", "4e", 0, 0, 0.1838], ["Na", "4c", 0, 0.5, 0], ["Au", "4e", 0, 0, 0.4124]], "relaxed_in": "r²SCAN", "starting_structure": "a calculated one from the Alexandria database"}, "values": {"unscreened_plasma_energy_of_free_electrons_eV": 1.98, "least_unscreened_plasma_energy_over_polarisations_eV": 1.29, "polarisation_of_plasmon_and_onset": "across c", "lowest_plasmon_eV": 2.14, "interband_onset_eV": null, "width_of_clear_window_above_plasmon_eV": 0.1, "reflectance_percent": {"450 nm": 26, "550 nm": 8, "633 nm": 52, "650 nm": 58}, "permittivity_at_633_nm": {"ε1": -1.9, "ε2": 1.6}, "dip_in_reflectance": {"wavelength_nm": 560, "reflectance_percent": 7}, "interband_ε2": {"0.5 eV": 28, "0.75 eV": 27, "1 eV": 13, "1.25 eV": 12, "1.5 eV": 10, "2 eV": 1.4, "3 eV": 5.7, "5 eV": 2.9}, "plasmonic_quality_−ε1/ε2_at_633_nm": 1.2, "colour_CIELAB": {"L*": 50, "a*": 38, "b*": -12, "C*": 39}, "sunlight_absorbed_by_an_opaque_piece_percent": 55, "daylight_through_a_10_nm_film_percent": 81, "width_of_hyperbolic_range_eV": 0.14, "absorption_of_a_small_sphere_in_water_um2_per_um3": {"400 to 700 nm": 28, "700 to 1350 nm": 18}, "mean_interband_ε2_from_800_to_2500_nm": 18}, "ground_state": {"method": "r²SCAN", "program": "dft", "energy_above_hull_meV_per_atom": 15, "magnetic_order": "none"}, "notes_on_the_results": {"notes": ["The free electrons' plasma energy is 1.98 eV (2.2 across c and 1.3 along c). The plasmon is given for light polarised across c, where the crystal conducts best. That polarisation's ε₁ first rises through zero at 0.35 eV, but with an ε₂ of 30 that is too damped to count as a plasmon. The lowest zero that is sharp, or has little loss, is the plasmon at 2.14 eV. By axis, the lowest plasmons are: 2.14 eV (a zero at 0.35 eV is too damped) across c and 2.03 eV (a zero at 0.23 eV is too damped) along c.", "Up to 8 eV, the mean ε₂ of the transitions between bands has local peaks of 31 at 0.6 eV and 5.9 at 2.8 eV. For light polarised across c, the ε₂ of the transitions between bands is already over 1 at 0.3 eV, the lowest energy that is looked at, so no onset is given. It stays under 1 from the plasmon up to 2.24 eV, which is a clear window of 0.10 eV.", "At 633 nm, depending on the polarisation, it reflects 54% across c and 49% along c, a contrast of 6 points by the unrounded values.", "Between 0.5 and 5 eV, a small sphere of it in water absorbs with its most prominent peak at 1.91 eV, where its cross-section for each volume is 86 μm² per μm³ and ε is −3.1 + 1.9i for the polarisation that absorbs most. The sphere's plasmon needs ε₁ near −3.5 and a small ε₂.", "From 3.63 eV to 3.77 eV the crystal is hyperbolic: ε₁ is negative for one polarisation and positive for another, and in both larger in size than ε₂. The loss matters least at 3.68 eV, where ε is 2.5 + 1.7i across c and −5.9 + 4.9i along c. Its lower end is set by the negative ε₁, and just beyond it ε is −6.9 + 6.9i along c. Its upper end is set by the negative ε₁, and just beyond it ε is −3.9 + 4.0i along c."]}, "run_times": {"this_property": ["r²SCAN single point with independent-particle optics (6 atoms, 256 k-points, 99 bands, k·p interpolation between the k-points): 22 s on 4 vCPUs (AMD EPYC)."]}}